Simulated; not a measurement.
{"series": "The ions of MoCl2L2 (L neutral), in the gas", "what_changes": "the ligand L", "about": "These values are gathered from the members' own records, and the series may have further members that aren't given here. A pair of members is compared in the methods that have both. The methods disagree on it if two put it in opposite orders, each by more than any stated margin, and it's otherwise too close to tell if one is within that margin. Signs are counted likewise. A percentage is null where the mean size is within the margin. Agreement between methods doesn't show that they're right.", "quantities": [{"quantity": "the vertical ionisation energy, in eV", "methods_and_checks": ["Single points in PySCF, in a triple-zeta basis with diffuse functions (quadruple zeta for CCSD(T)), on ωB97X-D3(BJ) structures, with a shared spin–orbit shift and, unless the value is vertical, zero-point energy. A member may never have been made. The check that follows covers only the members that are marked as within it. On 24 measured vertical ionisation energies of transition metals' compounds (d⁰ and d¹⁰ halides and oxides, metallocenes and two carbonyls), ωB97M-V is off by a mean of 0.22 eV (2.3%), which passes the limit of 5% that was set beforehand, as do its trends."], "members": [{"member": "MoCl2(CO)2 (L = CO, carbonyl)", "ωB97M-V": 8.74, "PBE0-D3(BJ)": 8.78, "r²SCAN-D4": 8.69, "B2GP-PLYP-D3(BJ)": 8.65, "CCSD(T)": 8.66}, {"member": "MoCl2(PMe3)2 (L = PMe3, trimethylphosphine)", "note": "The methods disagree on the spin of MoCl2(PMe3)2: the triplet is lower in r²SCAN-D4 and B2GP-PLYP-D3(BJ), by up to 0.11 eV. The relaxed MoCl2(PMe3)2 is taken as the quintet in every method.", "ωB97M-V": 6.73, "PBE0-D3(BJ)": 6.62, "r²SCAN-D4": 6.49, "B2GP-PLYP-D3(BJ)": 6.62}, {"member": "MoCl2(NCMe)2 (L = NCMe, acetonitrile)", "note": "MoCl2(NCMe)2 has 1 further Mo–C contact at a bonding distance (1.94 Å). The methods disagree on the spin of MoCl2(NCMe)2: the quintet is lower in ωB97M-V, by up to 0.07 eV. The relaxed MoCl2(NCMe)2 is taken as the singlet in every method.", "ωB97M-V": 6.87, "PBE0-D3(BJ)": 6.74, "r²SCAN-D4": 6.61, "B2GP-PLYP-D3(BJ)": 6.77}], "agreement": {"margin": 0.05, "all methods": {"on_each_member's_sign": {"agree": 3, "disagree": 0}, "on_each_pair's_order": {"agree": 3, "disagree": 0}}, "PBE0-D3(BJ) against ωB97M-V": {"on_each_member's_sign": {"agree": 3, "disagree": 0}, "on_each_pair's_order": {"agree": 3, "disagree": 0}, "mean_difference": -0.0667, "mean_absolute_difference_as_percent_of_the_mean_size": 1.3, "mean_absolute_difference_in_changes_between_members_as_percent_of_their_mean_size": 8.5}, "r²SCAN-D4 against ωB97M-V": {"on_each_member's_sign": {"agree": 3, "disagree": 0}, "on_each_pair's_order": {"agree": 3, "disagree": 0}, "mean_difference": -0.183, "mean_absolute_difference_as_percent_of_the_mean_size": 2.5, "mean_absolute_difference_in_changes_between_members_as_percent_of_their_mean_size": 10.4}, "B2GP-PLYP-D3(BJ) against ωB97M-V": {"on_each_member's_sign": {"agree": 3, "disagree": 0}, "on_each_pair's_order": {"agree": 3, "disagree": 0}, "mean_difference": -0.1, "mean_absolute_difference_as_percent_of_the_mean_size": 1.3, "mean_absolute_difference_in_changes_between_members_as_percent_of_their_mean_size": 1.0}}}, {"quantity": "the adiabatic ionisation energy, in eV", "methods_and_checks": ["Single points in PySCF, in a triple-zeta basis with diffuse functions (quadruple zeta for CCSD(T)), on ωB97X-D3(BJ) structures, with a shared spin–orbit shift and, unless the value is vertical, zero-point energy. A member may never have been made. Each ion has the lowest form that any start reached. Other isomers weren't searched for, and may lie lower. The check that follows covers only the members that are marked as within it. On 23 measured adiabatic ionisation energies of transition metals' compounds (small oxides, carbonyls, Cp compounds and three monofluorides), ωB97M-V is off by a mean of 0.22 eV (2.9%), which passes the limit of 5% that was set beforehand, as do its trends."], "members": [{"member": "MoCl2(CO)2 (L = CO, carbonyl)", "ωB97M-V": 8.3, "PBE0-D3(BJ)": 8.45, "r²SCAN-D4": 8.47, "B2GP-PLYP-D3(BJ)": 8.34, "CCSD(T)": 8.34}, {"member": "MoCl2(PMe3)2 (L = PMe3, trimethylphosphine)", "note": "The methods disagree on the spin of MoCl2(PMe3)2: the triplet is lower in r²SCAN-D4 and B2GP-PLYP-D3(BJ), by up to 0.11 eV. The relaxed MoCl2(PMe3)2 is taken as the quintet in every method. The methods disagree on the spin of MoCl2(PMe3)2⁺: the doublet is lower in B2GP-PLYP-D3(BJ), by up to 0.06 eV. The relaxed MoCl2(PMe3)2⁺ is taken as the quartet in every method.", "ωB97M-V": 6.02, "PBE0-D3(BJ)": 5.83, "r²SCAN-D4": 5.71, "B2GP-PLYP-D3(BJ)": 5.83}, {"member": "MoCl2(NCMe)2 (L = NCMe, acetonitrile)", "note": "MoCl2(NCMe)2 has 1 further Mo–C contact at a bonding distance (1.94 Å). MoCl2(NCMe)2⁺ has 1 stretched or broken Mo–C bond (3.27 Å). So this value isn't comparable with an intact ion's. The methods disagree on the spin of MoCl2(NCMe)2: the quintet is lower in ωB97M-V, by up to 0.07 eV. The relaxed MoCl2(NCMe)2 is taken as the singlet in every method.", "ωB97M-V": 6.12, "PBE0-D3(BJ)": 6.17, "r²SCAN-D4": 6.23, "B2GP-PLYP-D3(BJ)": 6.31}], "agreement": {"margin": 0.05, "all methods": {"on_each_member's_sign": {"agree": 3, "disagree": 0}, "on_each_pair's_order": {"agree": 3, "disagree": 0}}, "PBE0-D3(BJ) against ωB97M-V": {"on_each_member's_sign": {"agree": 3, "disagree": 0}, "on_each_pair's_order": {"agree": 3, "disagree": 0}, "mean_difference": 0.00333, "mean_absolute_difference_as_percent_of_the_mean_size": 1.9, "mean_absolute_difference_in_changes_between_members_as_percent_of_their_mean_size": 14.9}, "r²SCAN-D4 against ωB97M-V": {"on_each_member's_sign": {"agree": 3, "disagree": 0}, "on_each_pair's_order": {"agree": 3, "disagree": 0}, "mean_difference": -0.01, "mean_absolute_difference_as_percent_of_the_mean_size": 2.9, "mean_absolute_difference_in_changes_between_members_as_percent_of_their_mean_size": 21.1}, "B2GP-PLYP-D3(BJ) against ωB97M-V": {"on_each_member's_sign": {"agree": 3, "disagree": 0}, "on_each_pair's_order": {"agree": 3, "disagree": 0}, "mean_difference": 0.0133, "mean_absolute_difference_as_percent_of_the_mean_size": 2.1, "mean_absolute_difference_in_changes_between_members_as_percent_of_their_mean_size": 16.7}}}, {"quantity": "the adiabatic electron affinity, in eV", "methods_and_checks": ["Single points in PySCF, in a triple-zeta basis with diffuse functions (quadruple zeta for CCSD(T)), on ωB97X-D3(BJ) structures, with a shared spin–orbit shift and, unless the value is vertical, zero-point energy. A member may never have been made. Each ion has the lowest form that any start reached. Other isomers weren't searched for, and may lie lower. The check that follows covers only the members that are marked as within it. On 36 measured adiabatic electron affinities of transition metals' compounds (mostly oxides and carbonyls, with only two halides), ωB97M-V is off by a mean of 0.20 eV (9.8%), which passes the limit of 12% that was set beforehand, as do its trends."], "members": [{"member": "MoCl2(CO)2 (L = CO, carbonyl)", "ωB97M-V": 2.74, "PBE0-D3(BJ)": 2.82, "r²SCAN-D4": 2.83, "B2GP-PLYP-D3(BJ)": 3.04, "CCSD(T)": 2.97}, {"member": "MoCl2(PMe3)2 (L = PMe3, trimethylphosphine)", "note": "The methods disagree on the spin of MoCl2(PMe3)2: the triplet is lower in r²SCAN-D4 and B2GP-PLYP-D3(BJ), by up to 0.11 eV. The relaxed MoCl2(PMe3)2 is taken as the quintet in every method. The quartet of MoCl2(PMe3)2⁻ lies too close to its doublet to be sure of its spin.", "ωB97M-V": 0.58, "PBE0-D3(BJ)": 0.58, "r²SCAN-D4": 0.75, "B2GP-PLYP-D3(BJ)": 0.94}, {"member": "MoCl2(NCMe)2 (L = NCMe, acetonitrile)", "note": "MoCl2(NCMe)2 has 1 further Mo–C contact at a bonding distance (1.94 Å). MoCl2(NCMe)2⁻ has 1 stretched or broken Mo–N bond (3.32 Å), 1 stretched or broken C–C bond (3.07 Å) and 1 new Mo–C contact at a bonding distance (2.12 Å). So this value isn't comparable with an intact ion's. That form came from a start with a ligand already split, which anions with most other ligands didn't have. The methods disagree on the spin of MoCl2(NCMe)2: the quintet is lower in ωB97M-V, by up to 0.07 eV. The relaxed MoCl2(NCMe)2 is taken as the singlet in every method.", "ωB97M-V": 2.2, "PBE0-D3(BJ)": 1.95, "r²SCAN-D4": 2.0, "B2GP-PLYP-D3(BJ)": 1.96}], "agreement": {"margin": 0.05, "all methods": {"on_each_member's_sign": {"agree": 3, "disagree": 0}, "on_each_pair's_order": {"agree": 3, "disagree": 0}}, "PBE0-D3(BJ) against ωB97M-V": {"on_each_member's_sign": {"agree": 3, "disagree": 0}, "on_each_pair's_order": {"agree": 3, "disagree": 0}, "mean_difference": -0.0567, "mean_absolute_difference_as_percent_of_the_mean_size": 6.0, "mean_absolute_difference_in_changes_between_members_as_percent_of_their_mean_size": 15.3}, "r²SCAN-D4 against ωB97M-V": {"on_each_member's_sign": {"agree": 3, "disagree": 0}, "on_each_pair's_order": {"agree": 3, "disagree": 0}, "mean_difference": 0.02, "mean_absolute_difference_as_percent_of_the_mean_size": 8.3, "mean_absolute_difference_in_changes_between_members_as_percent_of_their_mean_size": 17.1}, "B2GP-PLYP-D3(BJ) against ωB97M-V": {"on_each_member's_sign": {"agree": 3, "disagree": 0}, "on_each_pair's_order": {"agree": 3, "disagree": 0}, "mean_difference": 0.14, "mean_absolute_difference_as_percent_of_the_mean_size": 16.3, "mean_absolute_difference_in_changes_between_members_as_percent_of_their_mean_size": 27.8}}}, {"quantity": "the peak of the total cross section for ionisation by electrons, in Å²", "methods_and_checks": ["The binary-encounter-Bethe (BEB) model, on PySCF's Hartree–Fock orbitals with its threshold moved to DFT's ionisation energy, or on G₀W₀'s levels from ωB97X-D3(BJ). Both have core potentials beyond Ne. On 1 measured peak cross section of a transition metal's compound, BEB on Hartree–Fock's levels is off by 0.30 Å² (2.0%), but that is too few to judge."], "members": [{"member": "MoCl2(CO)2 (L = CO, carbonyl)", "BEB on Hartree–Fock's levels": 15.4, "BEB on G₀W₀'s levels": 17.9}, {"member": "MoCl2(PMe3)2 (L = PMe3, trimethylphosphine)", "note": "The methods disagree on the spin of MoCl2(PMe3)2: the triplet is lower in r²SCAN-D4 and B2GP-PLYP-D3(BJ), by up to 0.11 eV. The relaxed MoCl2(PMe3)2 is taken as the quintet in every method.", "BEB on Hartree–Fock's levels": 36.5, "BEB on G₀W₀'s levels": 42.9}, {"member": "MoCl2(NCMe)2 (L = NCMe, acetonitrile)", "note": "MoCl2(NCMe)2 has 1 further Mo–C contact at a bonding distance (1.94 Å). The methods disagree on the spin of MoCl2(NCMe)2: the quintet is lower in ωB97M-V, by up to 0.07 eV. The relaxed MoCl2(NCMe)2 is taken as the singlet in every method.", "BEB on Hartree–Fock's levels": 23.7, "BEB on G₀W₀'s levels": 27.3}], "agreement": {"BEB on G₀W₀'s levels against BEB on Hartree–Fock's levels": {"on_each_member's_sign": {"agree": 3, "disagree": 0}, "on_each_pair's_order": {"agree": 3, "disagree": 0}, "mean_difference": 4.17, "mean_absolute_difference_as_percent_of_the_mean_size": 16.5, "mean_absolute_difference_in_changes_between_members_as_percent_of_their_mean_size": 18.5}}}, {"quantity": "the mean static electronic polarisability, in Å³", "methods_and_checks": ["ωB97M-V without its VV10 term, in PySCF, with all electrons in x2c-TZVPPall and diffuse functions. The polarisability is the electronic part alone, from the dipole in small static fields. The check that follows covers only the members that are marked as within it. On 16 measured polarisabilities (of hydrides, halides, three metallocenes and OsO4), ωB97M-V is off by a mean of 0.31 Å³ (3.6%), which passes the limit of 6% that was set beforehand, as do its trends."], "members": [{"member": "MoCl2(CO)2 (L = CO, carbonyl)", "ωB97M-V": 15.0}, {"member": "MoCl2(PMe3)2 (L = PMe3, trimethylphosphine)", "note": "The methods disagree on the spin of MoCl2(PMe3)2: the triplet is lower in r²SCAN-D4 and B2GP-PLYP-D3(BJ), by up to 0.11 eV. The relaxed MoCl2(PMe3)2 is taken as the quintet in every method.", "ωB97M-V": 29.8}, {"member": "MoCl2(NCMe)2 (L = NCMe, acetonitrile)", "note": "MoCl2(NCMe)2 has 1 further Mo–C contact at a bonding distance (1.94 Å). The methods disagree on the spin of MoCl2(NCMe)2: the quintet is lower in ωB97M-V, by up to 0.07 eV. The relaxed MoCl2(NCMe)2 is taken as the singlet in every method.", "ωB97M-V": 20.5}]}]}